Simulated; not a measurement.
{"formula": "Ca2MnGaO5", "space_group": "Ima2", "property": "vacancy", "of": {"defect": "O vacancy", "site": ["O", "8c", 0.0134, 0.7459, 0.2398], "charge": 0}, "method": {"name": "r²SCAN+U (U = 1.7 eV on Mn) supercell, relaxed in a fixed cell", "program": "dft", "known_error": ""}, "notes": ["It is in a ferromagnetic supercell of 90 atoms that repeats every 11.3 Å.", "The crystal is a metal, so the vacancy's electrons weren't started on chosen atoms, where a U might hold them.", "With a U, the energy of elemental O has a shift that is fitted to measured formation enthalpies.", "In the compound the chemical potential of O is at most its element's, and wherever it is lower, the vacancy costs less by as much.", "An element's sites are numbered in the order in which the structure lists them.", "The remaining notes are on the crystal's structure and ground state.", "r²SCAN+U can choose the wrong magnetic order, or give one to a crystal that really has none."], "caution": "Some of these results are doubtful; see the notes after them.", "structure": {"cell": {"a": 14.937, "b": 5.555, "c": 5.318}, "sites": [["Ca", "8c", 0.1091, 0.0272, 0], ["Mn", "4a", 0, 0, 0.4882], ["Ga", "4b", 0.25, 0.5678, 0.031], ["O", "4b", 0.25, 0.6228, 0.3836], ["O", "8c", 0.0134, 0.7459, 0.2398], ["O", "8c", 0.1438, 0.0719, 0.4512]], "relaxed_in": "r²SCAN+U (U = 1.7 eV on Mn)", "starting_structure": "a calculated one from the Materials Project"}, "values": {"formation_energy_with_its_atom_put_in_its_element_eV": 3.55, "the_same_with_no_atom_moved_eV": 4.64, "element_as": "O₂'s fitted energy", "change_of_net_moment_muB": 2.0}, "ground_state": {"method": "r²SCAN+U", "program": "dft", "energy_above_hull_meV_per_atom": 0, "magnetic_order": "ferromagnetic", "kind_of_order_is_decided_in_this_method": false}, "notes_on_the_results": {"notes": ["Of the sites that DFT relaxed, the cheapest is O2.", "Relaxing moves the nearest atoms: 2 Mn by 0.01 Å outwards.", "The defect shifts the Fermi level of so small a cell, so the energy can lie 0.5 eV above a lone defect's.", "One Mn lies 6.8 Å away, about as far as the supercell reaches, yet its bond to one O, which is 5.5 Å from the defect, goes from 2.19 to 2.30 Å. So the distortion may be that of the defect and its copies together, and a lone one's may differ. A learned potential (PET-OMat) gave DFT its first guesses, and found no other low minimum by pushing the atoms around this vacancy. Also relaxed: O3, 0.63 eV higher (its largest move is O's 0.21 Å). That comparison is only on the relaxation's coarser k-points. A further site was relaxed only with that potential, which puts O1 higher, though it can misrank them.", "The remaining notes are on the crystal's structure and ground state.", "The gap depends on the magnetic order: on the k-points of the final runs in r²SCAN+U, an order with opposed spins at +12.6 meV per Mn has a gap of about 1.3 eV, where the given order has none.", "The crystal comes out as a metal with its U, which suits insulators: a U favours moments, and an order of charges or orbitals that would open a gap can be missed."]}, "run_times": {"this_property": ["The learned potential PET-OMat, relaxations of a supercell with a vacancy (89 atoms, 3 defect positions): 72 s on 16 vCPUs (AMD EPYC).", "r²SCAN+U relaxation in a fixed cell, 3 runs (16 k-points, spin-polarised): from 2.9 min (90 atoms, 5 steps) to 3.7 min (89 atoms, 5 steps) on 16 vCPUs (AMD EPYC), summing to 10 min.", "r²SCAN+U single point, 3 runs (spin-polarised): from 73 s (18 atoms, 625 k-points) to 2.6 min (89 atoms, 16 k-points) on 16 vCPUs (AMD EPYC), summing to 5.7 min.", "r²SCAN+U single point (18 atoms, 80 k-points, spin-polarised): 48 s on 4 vCPUs (AMD EPYC).", "r²SCAN+U single point (89 atoms, 5×5×5 k-mesh, spin-polarised): 8.4 min on 32 vCPUs (Intel Xeon).", "Together these used 9.1 vCPU-hours.", "Its runs, timed or not, include those on the perfect crystal, but not any shared ones behind its element's energy."]}}